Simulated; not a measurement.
{"formula": "NaAg5Cl12", "space_group": "P-1", "property": "band gap", "method": {"name": "HSE06, without phonons or spin–orbit coupling", "program": "dft", "known_error": "We have no test on such magnets, and in our tests on 44 magnetic insulators of 3d metals HSE06 missed the measured gap by 0.7 eV on average."}, "notes": ["The remaining notes are on the crystal's structure and ground state.", "r²SCAN+rVV10 can choose the wrong magnetic order, or give one to a crystal that really has none."], "caution": "The crystal's structure or ground state is in some doubt; see the notes after the results.", "values": {"band_gap_eV": 0.65, "gap_type": null, "least_direct_gap_eV": null, "sizes_of_the_largest_moments_within_atomic_spheres_μB": {"Ag": 0.41, "Cl": 0.25}}, "structure": {"cell": {"a": 6.488, "b": 6.478, "c": 11.474, "alpha": 84.67, "beta": 79.44, "gamma": 66.66}, "sites": [["Na", "1a", 0, 0, 0], ["Ag", "1f", 0.5, 0, 0.5], ["Ag", "2i", 0.1653, 0.6691, 0.5044], ["Ag", "2i", 0.3315, 0.3318, 1], ["Cl", "2i", 0.0956, 0.3228, 0.8679], ["Cl", "2i", 0.1665, 0.3846, 0.3753], ["Cl", "2i", 0.1688, 0.955, 0.6299], ["Cl", "2i", 0.2754, 0.0495, 0.1316], ["Cl", "2i", 0.4102, 0.6312, 0.882], ["Cl", "2i", 0.4899, 0.7149, 0.375]], "relaxed_in": "r²SCAN+rVV10", "starting_structure": "a calculated one from the Alexandria database"}, "ground_state": {"method": "r²SCAN+rVV10", "program": "dft", "energy_above_hull_meV_per_atom": 29, "band_gap_eV": 0.24, "magnetic_order": "antiferromagnetic", "kind_of_order_is_decided_in_this_method": false}, "notes_on_the_results": {"notes": ["Whether the gap is direct is left open, since the calculated cell, of 36 atoms, is nearly 6 copies of a smaller one, whose bands it folds together.", "The remaining notes are on the crystal's structure and ground state.", "The magnetic order is undecided, since the lowest states are too close to rank with confidence.", "The gap depends on the order: in r²SCAN+rVV10 and on the same k-points, another state, with a net moment of 2.0 μB per formula unit, has no gap."]}, "run_times": {"this_property": ["HSE06 single point with band energies, 3 runs (36 atoms, 8 k-points, spin-polarised): from 2.8 min (bands at 8 k-points) to 4.3 min (bands at 14 k-points) on 32 vCPUs (Intel Xeon), summing to 10 min.", "PBEsol+U single point, 2 runs (36 atoms, 4 k-points, spin-polarised): 23 to 25 s each on 4 vCPUs (Intel Xeon).", "PBEsol+U search for the lowest filling of the orbitals (36 atoms, 4 k-points, spin-polarised, light settings): 55 s on 4 vCPUs (Intel Xeon).", "Together these used 5.5 vCPU-hours."]}}